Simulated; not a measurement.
{"step": "AlH3F* → AlH2F* + H*", "face": "Ru(0001)", "about": "Part of a network of reactions for the thermal atomic layer deposition of Ru on itself. The slab was cut from the crystal at rev-vdW-DF2's lattice (a = 2.711, c = 4.276 Å), and is 6.4 Å thick, with its lowest 50% of atoms held. In rev-vdW-DF2's tests of this slab with Cl, CO and an adatom, a finer k-mesh than the energies' moved an energy of adsorption by up to 0.01 eV (0.5%), a wider cell (where the site was the same) by 0.01 eV (0.6%), and more held layers by 0.07 eV (3.3%), where the percentages are of those energies' mean size.", "method": "Plane-wave PAW DFT in our DFT code. rev-vdW-DF2 made the structures and vibrations, from starts that learned potentials proposed, and r²SCAN+rVV10, optB88-vdW and RPBE are single points on those structures. optB88-vdW is close kin to rev-vdW-DF2, so their agreement shows little, and RPBE has no dispersion, so it binds large fragments too weakly. A star marks what is adsorbed. Each fragment is alone in its cell on a clean face, where a film that grows is crowded and rough. Energies are electronic, with no zero-point energy unless they say so. The slab is Ru64, with its lowest 32 atoms held, in a cell of 1.02 nm² by 22.5 Å, with a dipole correction. Its k-mesh is 2×2 shifted for structures and 3×3 shifted for energies, which are extrapolated from a Gaussian smearing of 0.2 eV. Each energy had a search for lower electronic states. rev-vdW-DF2's also tested for a magnet, and the other methods have spin only where it found one. Wavenumbers are with the slab held still, so by the reduced mass the stretch of a bond to one of its atoms is too low, by up to about half where that atom is much the lighter. Reactants and products are each at their lowest found, and apart, from runs that aren't among those timed here. Atoms count as bonded within 1.22 times the sum of their covalent radii plus 0.1 Å, and hollows of different stacking aren't told apart.", "search": "The learned potential PET-MAD began 18 scans and 40 guesses with the bonds half made, and refined the lowest, which it also tried at 24 other places. Another learned potential climbed from 32 copies of the lowest tops. DFT tried 2 of the lowest paths, and a lower one may exist. Moves between sites and conformers are taken to be faster than the step. One calculator jumped between all these structures, which is the likely cause of any warning on its trajectory's energy.", "known_errors": ["Against 15 barriers of small molecules on Ru, Rh, Ir and NiAl, derived from measurements (three are those of functionals that match molecular beams, one of them RPBE), the mean absolute error was 0.41 eV (46% of the mean size) in rev-vdW-DF2, 0.50 (55%) in r²SCAN+rVV10, 0.35 (39%) in optB88-vdW and 0.16 (18%) in RPBE. On average rev-vdW-DF2 put the 7 from the gas 0.56 eV (77%) too low, the 5 splittings on the surface 0.29 eV (31%) too low and the 3 recombinations 0.28 eV (22%) too high. In rev-vdW-DF2, 29 differences between them of over 0.2 eV (0.87 on average) were 58% off, and 86% had the right sign. So rev-vdW-DF2 missed our pass mark (0.2 eV and 25%, with differences under 50% off and 85% right in sign). RPBE met it. Trends between faces are barely tested. No measured case had a halogen, a precursor or a large ligand, or was on Mo or a silicide.", "In all 26 whole reactions that were checked against tabulated enthalpies (of metal halides, carbonyls and RuO₄), all four methods put the way from the gaseous precursor to the film too far uphill, by a mean 1.6 to 1.9 eV a molecule (47% to 57% of the mean size). Their spread doesn't show this error, and how it's shared among the steps is unknown.", "A random 162 steps were searched again on PET-MAD alone, about three times as hard and from another seed. In rev-vdW-DF2 its top was over 0.1 eV lower (about 14% of a typical barrier) in 24, and that much higher in 11. Only 10 of the lower ones were converged saddles that lead to the products, and those were at most 0.5 eV lower.", "As a test of the program alone, VASP made r²SCAN+rVV10 single points on the same structures for 1099 steps of smaller fragments without spin. Its barriers differed from our DFT code's by a mean 0.004 eV (0.6% of their mean size), and by at most 0.03."], "outcome": "The top is a saddle that was converged on DFT's forces, with a negative curvature along its mode. DFT relaxations from its two sides gave the structures before and after it. Those could stop at 0.05 eV/Å, so either may be a shelf and no true minimum.", "top_above_the_reactants_eV": {"rev-vdW-DF2": 0.09, "r²SCAN+rVV10": 0.1, "optB88-vdW": 0.1, "RPBE": 0.1, "range": "0.01 eV, of values near zero (0.01 eV without RPBE)"}, "reaction_energy_eV": {"rev-vdW-DF2": 0.0, "r²SCAN+rVV10": 0.04, "optB88-vdW": 0.03, "RPBE": 0.02, "range": "0.04 eV, of values near zero (0.04 eV without RPBE)", "signs": "too near zero to tell"}, "rates": {"about": "By transition-state theory, at kT/h over the highest in free energy of the top and the two sides, with no tunnelling, diffusion or count of equivalent paths. Where two fragments meet, a constant is per site, and is to be multiplied by both coverages. The adsorbate's atoms vibrate harmonically on a rigid slab, with imaginary modes and those under 50 cm⁻¹ raised to that, which understates the entropy of what is loosely bound.", "°C": [200, 300, 400], "forward": {"rev-vdW-DF2_zero_point_change_to_the_top_eV": -0.06, "rev-vdW-DF2_prefactor_over_the_top_at_300_°C_per_s": "1.6e+13", "log10_rate_constant_per_s": {"rev-vdW-DF2": [12.9, 13.0, 13.1], "r²SCAN+rVV10": [12.7, 12.9, 13.0], "optB88-vdW": [12.7, 12.8, 13.0], "RPBE": [12.8, 12.9, 13.0], "range": [0.2, 0.2, 0.1], "range_without_RPBE": [0.2, 0.2, 0.1]}}, "backward": {"rev-vdW-DF2_zero_point_change_to_the_top_eV": -0.04, "rev-vdW-DF2_prefactor_over_the_top_at_300_°C_per_s": "1.8e+13", "log10_rate_constant_per_s": {"rev-vdW-DF2": [12.7, 12.9, 13.0], "r²SCAN+rVV10": [12.9, 13.0, 13.1], "optB88-vdW": [12.8, 12.9, 13.0], "RPBE": [12.8, 12.9, 13.1], "range": [0.2, 0.1, 0.1], "range_without_RPBE": [0.2, 0.1, 0.1]}}}, "in_rev-vdW-DF2": {"apart": {"AlH3F*": "Al to 3 Ru; H to 1 Ru (×3)", "AlH2F*": "Al to 3 Ru; H to 1 Ru (×2)", "H*": "H to 3 Ru"}, "along_the_path": {"before": {"eV_against_the_top_on_the_structures_mesh": -0.09, "parting_Al1–H5_Å": 1.89, "bonded": "Al to 3 Ru; H to 1 Ru (×3)"}, "top": {"eV_against_the_top_on_the_structures_mesh": 0.0, "parting_Al1–H5_Å": 2.49, "bonded": "Al to 3 Ru; H to 1 Ru (×3)"}, "after": {"eV_against_the_top_on_the_structures_mesh": -0.09, "parting_Al1–H5_Å": 3.22, "bonded": "Al to 3 Ru; H to 1 Ru (×2); H to 3 Ru"}}, "at_the_top": {"bonds_to_the_slab_Å": {"Al1–Ru(s)": [2.5, 2.53, 2.54], "H3–Ru(s)": [1.69], "H4–Ru(s)": [1.68], "H5–Ru(s)": [1.68]}, "own_bonds_Å": {"Al1–F2": 1.66, "Al1–H3": 1.91, "Al1–H4": 1.92}, "bader_charge_e": 0.35, "bader_charges_e": {"Al1": 2.18, "F2": -0.86, "H3": -0.39, "H4": -0.38, "H5": -0.2}, "work_function_eV": {"clean": 5.3, "with_it": 5.71}, "d_band_centre_of_the_bonded_atoms_when_clean_eV": -1.46, "largest_move_of_a_slab_atom_Å": 0.1, "wavenumbers_cm-1": "415i 87 90 175 199 214 252 357 365 765 794 831 1701 1710 1712", "structure_Å": "Al1 0.00 0.00 1.97; F2 0.00 0.16 3.62; H3 -1.58 -1.04 1.72; H4 1.55 -1.10 1.71; H5 -0.37 2.41 1.46; Ru(s) 1.39 -0.88 0.05; Ru(s) -0.01 1.59 0.04; Ru(s) -1.42 -0.88 0.05"}}, "run_times": ["a search for a fragment's poses with the learned potential PET-MAD (69 atoms): 134 s on 16 vCPUs (AMD EPYC).", "a search for a step's saddles with the learned potential PET-MAD (69 atoms): 564 s on 16 vCPUs (Intel Xeon).", "rev-vdW-DF2 search for a saddle and its ends in our DFT code, with the learned potential PET-MAD choosing the steps (69 atoms): 582 s on 16 vCPUs (AMD EPYC).", "rev-vdW-DF2 relaxation of a slab in our DFT code (64 atoms): 29 s on 16 vCPUs (AMD EPYC).", "rev-vdW-DF2 single point on a slab in our DFT code, with a search for lower electronic states, 3 runs (64 to 69 atoms): 16 to 324 s each on 16 vCPUs (AMD EPYC).", "r²SCAN+rVV10 single point on a slab in our DFT code, with a search for lower electronic states, 2 runs (64 to 69 atoms): 130 to 207 s each on 16 vCPUs (AMD EPYC, Intel Xeon).", "optB88-vdW single point on a slab in our DFT code, with a search for lower electronic states, 2 runs (64 to 69 atoms): 32 to 43 s each on 16 vCPUs (AMD EPYC).", "RPBE single point on a slab in our DFT code, with a search for lower electronic states, 2 runs (64 to 69 atoms): 24 to 37 s each on 16 vCPUs (AMD EPYC).", "searches for saddles and their ends with a learned potential, and not DFT (69 atoms): 15 s on one shared H100.", "rev-vdW-DF2 force constants of an adsorbate by finite differences in our DFT code (69 atoms): 700 s on 16 vCPUs (Intel Xeon)."]}